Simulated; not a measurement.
{"formula": "CoSi64", "space_group": "P-43m", "property": "electric field gradients and quadrupole couplings", "method": {"name": "r²SCAN", "program": "dft", "known_error": "In our tests on 74 crystals, none a known magnet or with a U, 83 quadrupole couplings lay typically 10% from the measured ones, but small ones can be far off, and in four salts with nearly degenerate d orbitals Fe's Mössbauer splittings were mostly 1.6 to 3 times too large."}, "notes": ["The gradients are for atoms at rest. Vzz is the tensor's principal value of largest size. A coupling is the size of eQVzz/h, for the isotope's tabulated quadrupole moment Q (Stone, IAEA, INDC(NDS)-0833, 2021). A site's number counts its element's sites in the structure's order.", "The remaining notes are on the crystal's structure and ground state.", "r²SCAN puts the magnetic metals Cr, Fe and Co too low in energy beside many of their compounds, so one that has been made can seem unstable, most of all where that element is among its competing phases.", "r²SCAN can give a metal moments that are too large, or that the real one lacks, and can choose the wrong order."], "caution": "Some of these results are doubtful; see the notes after them.", "values": {"sites": {"Co": {"Vzz_1e21_V_per_m2": -11.7, "asymmetry": 0.0, "isotope": "59Co", "quadrupole_coupling_size_MHz": 119, "highest_NQR_line_MHz": 25.5}, "Si1": {"Vzz_1e21_V_per_m2": -1.55, "asymmetry": 0.81, "Vzz_axis": "along ⟨111⟩ (along its bonds to Co and Si)"}, "Si2": {"Vzz_1e21_V_per_m2": 1.01, "asymmetry": 0.02, "Vzz_axis": "along ⟨111⟩ (towards a neighbouring Si)"}, "Si3": {"Vzz_1e21_V_per_m2": 0.03}, "Si4": {"Vzz_1e21_V_per_m2": -0.07, "asymmetry": 0.59, "Vzz_axis": "at 20° to its shortest bond (to Si)"}, "Si5": {"Vzz_1e21_V_per_m2": 1.37, "asymmetry": 0.89, "Vzz_axis": "along ⟨100⟩"}, "Si6": {"Vzz_1e21_V_per_m2": 0.05, "asymmetry": 0.48}, "Si7": {"Vzz_1e21_V_per_m2": -0.13, "asymmetry": 0.62}, "Si8": {"Vzz_1e21_V_per_m2": 0.32, "asymmetry": 0.72, "Vzz_axis": "towards a neighbouring Si"}, "Si9": {"Vzz_1e21_V_per_m2": 0.15, "asymmetry": 0.23}}}, "structure": {"cell": {"a": 10.887}, "sites": [["Co", "1a", 0, 0, 0], ["Si", "4e", 0.1271, 0.1271, 0.1271], ["Si", "4e", 0.2514, 0.2514, 0.2514], ["Si", "4e", 0.6249, 0.6249, 0.6249], ["Si", "4e", 0.7498, 0.7498, 0.7498], ["Si", "6f", 0.2493, 0, 0], ["Si", "6g", 0.2501, 0.5, 0.5], ["Si", "12h", 0.2495, 0.5, 0], ["Si", "12i", 0.1251, 0.1251, 0.6258], ["Si", "12i", 0.3753, 0.3753, 0.1246]], "relaxed_in": "r²SCAN", "starting_structure": "a calculated one from the Open Quantum Materials Database"}, "ground_state": {"method": "r²SCAN", "program": "dft", "energy_above_hull_meV_per_atom": 43, "magnetic_order": "ferromagnetic", "kind_of_order_is_decided_in_this_method": false}, "notes_on_the_results": {"notes": ["At Co, a coarser mesh of k-points may change the gradient by up to a quarter, or by 0.04 × 10²¹ V/m² where it is small.", "At Si3 the asymmetry comes out as 0.10, with Vzz along ⟨111⟩ (towards a neighbouring Si). Only Vzz is given as a value, and it shows only that the gradient is near zero, since in a metal so small a one may be mostly the k-mesh's noise.", "The gradients are those of the magnetic state, whose order, uneven filling of the orbitals or slight distortion can give a site a gradient or an asymmetry that the structure's symmetry forbids. Where it makes a site's atoms differ, the largest is given. Vzz runs from +1.30 to +1.37 at Si5, from −0.033 to +0.046 at Si6, from −0.128 to −0.072 at Si7, from +0.16 to +0.32 at Si8 and from −0.074 to +0.149 at Si9. An NQR line leaves out the hyperfine field of that order, which would split it.", "Where the asymmetry is near 1, Vzz's sign and axis say little.", "The remaining notes are on the crystal's structure and ground state.", "The magnetic order is undecided, since the lowest states are too close to rank with confidence.", "A distortion to a lower symmetry shifts atoms by up to 0.01 Å, which is averaged out in the structure that is given."]}, "run_times": {"this_property": ["r²SCAN single point with electric field gradients, 2 runs (130 atoms, spin-polarised): 13 min (24 k-points) and 20 min (54 k-points) on 16 vCPUs (AMD EPYC).", "r²SCAN single point (130 atoms, 128 k-points, spin-polarised): 24 min on 32 vCPUs (AMD EPYC).", "Together these used 22 vCPU-hours."]}}